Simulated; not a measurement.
{"material": "amorphous Al₂Zn₂O₅ on monolayer MoS₂", "family": "amorphous insulators on monolayer channels", "design": {"channel": "MoS2", "host": "Zn", "guest": "Al", "share": 0.5, "nitrogen": 0}, "what": "one periodic stack of amorphous Al₂Zn₂O₅ and monolayer MoS₂, with two interfaces", "formula": "Al32Mo12Zn32H8O84S24", "method": "A stack is periodic, with one perfect trigonal prismatic sheet of 12 formula units between the two faces of a film of the insulator. The film was melted and quenched alone by the learned potential PET-MAD, with every mass set to 25 u, and four hydrogens on each face, which extra anions balance (two H₂O in an oxide). Restraints kept it within 21 Å, the anions apart, and each hydrogen on an anion near its face. That potential, with D3's dispersion, laid the sheet on the film and set the stack's height. Then r²SCAN+rVV10 relaxed its atoms for up to about eight steps at Γ, and r²SCAN at one other k-point lined up the sheet and the film's middle by the potentials at their atoms. The insulator's edges are medians over 6 cells of the glass alone, which PET-MAD quenched and r²SCAN relaxed. They are from PBE0 with 1/ε∞ of exact exchange, in one snapshot of PET-MAD's zero-point and 300 K vibrations. The sheet is cut from the 2H crystal, as r²SCAN+rVV10 relaxes that. Its edges are the free sheet's in HSE06, each moved as spin–orbit coupling moves r²SCAN's. The code is our DFT code, but for the crystal, the spin–orbit shifts and the glass's ε∞, which are VASP's.", "check_against_measurements": {"summary": "This method failed its check, against 20 barriers for holes by photoemission on MoS₂ and WS₂ of one or more layers. A change of insulator was 1.31 eV off (root mean square), where 0.5 was allowed and predicting no change gives 1.28. The values were 1.0 eV off, and the worst, one each of TiO₂ and ZnO, 2.5 eV. Three changes of channel on silica were 0.95 eV off, against 0.57. Six conduction edges by internal photoemission were from 0.4 eV too low to 1.4 eV too high. These figures are from before hydrogen was tethered to the anions in the melt. The channel's gap, which the barrier for electrons subtracts, is unchecked, as are the density, the permittivity and the bonds.", "properties": {}}, "caveats": ["The barriers rest on the dipoles of the film's faces, which the potential and the assumed amount of hydrogen set, and the standard errors leave that out. The potential feels no long-range field, and nothing keeps a film unpolarised. So a stack's barriers are for the film's middle, between faces whose own can differ by 2 eV. An insulator that is grown on a sheet may meet it quite differently, and its screening of the sheet's gap isn't included.", "A stack has a gap if r²SCAN gives it over 0.3 eV at its one k-point. The others are averaged in, and the mean is unsound if they are the majority.", "By our own rule, a cell is partly crystallised if its cations' strongest Bragg peak is over half a perfect crystal's. Glassy ones have 0.15 to 0.4 of it, and some lie between.", "The hybrid's gaps of these glasses can miss those of real films by about 2 eV either way. Silica's is 9.9 eV against a measured 8.9 (Afanas'ev and Stesmans, 2000).", "The quick quench leaves defects in some films, such as molecules of water, or silicon with under four anions."], "against_photoemission": "This very pair wasn't compared. In the check's Al₂O₃ on monolayer MoS₂, the insulator's conduction edge over the channel's valence edge is 0.31 eV above one group's measured value, and the barrier for holes is 0.61 eV below one group's measured value. In the check's Al₂O₃ on multilayer MoS₂, the barrier for holes is within 0.1 eV of the median of 2 series of measurements (whose values span 0.0 eV). In the check's Al₀.₅₇Hf₀.₄₃O₁.₇₂ on multilayer MoS₂, the barrier for holes is 0.18 eV below one group's measured value. In the check's Al₀.₇₁Hf₀.₂₉O₁.₆₅ on multilayer MoS₂, the barrier for holes is 0.25 eV below one group's measured value. In the check's ZnO on multilayer MoS₂, the barrier for holes is 2.50 eV below one group's measured value. This design may miss by another amount.", "this_stack": {"electron_barrier_ev": 1.759, "hole_barrier_ev": 1.452, "r2scan_gap_at_one_k_point_ev": 1.234}, "mean_of_all_stacks": {"electron_barrier_ev": 1.487, "hole_barrier_ev": 1.724, "percent_with_a_gap": 100.0}, "partly_crystallised": false, "strongest_bragg_peak_of_the_cations": 0.273, "closest_pair_across_without_hydrogen": {"atoms": "S–Zn", "angstrom": 2.61}, "hydrogens_on_no_anion": 0, "oxygens_with_two_or_more_hydrogens": 0, "quench_ps": 15.6, "structure_from_learned_potential": {"lattice_angstrom": [[11.0, 0.0, 0.0], [-5.5, 9.526, 0.0], [0.0, 0.0, 26.031]], "sites_fractional": [["Mo", 0.1609, 0.6691, 0.0588], ["S", 0.8226, 0.3333, 0.0016], ["S", 0.8284, 0.3359, 0.1203], ["Mo", 0.3264, 0.0011, 0.0594], ["S", 0.9929, 0.6668, 0.9992], ["S", 0.9948, 0.6696, 0.1189], ["Mo", 0.1619, 0.1679, 0.0583], ["S", 0.8273, 0.8349, 0.9985], ["S", 0.8271, 0.8347, 0.1185], ["Mo", 0.3288, 0.5013, 0.0585], ["S", 0.9933, 0.1677, 0.9992], ["S", 0.9938, 0.1667, 0.1168], ["Mo", 0.4942, 0.8353, 0.0598], ["S", 0.1602, 0.5012, 0.9995], ["S", 0.1621, 0.5017, 0.1173], ["Mo", 0.4941, 0.336, 0.0593], ["S", 0.1618, 0.0015, 0.9987], ["S", 0.1603, 0.0019, 0.1185], ["Mo", 0.6619, 0.6685, 0.0588], ["S", 0.3288, 0.3355, 0.9986], ["S", 0.3264, 0.3349, 0.1187], ["Mo", 0.8259, 0.9997, 0.0588], ["S", 0.496, 0.6697, 0.9998], ["S", 0.4945, 0.668, 0.1189], ["Mo", 0.6595, 0.1674, 0.0615], ["S", 0.3283, 0.8356, 0.9996], ["S", 0.3268, 0.8349, 0.1191], ["Mo", 0.827, 0.5016, 0.06], ["S", 0.4947, 0.168, 0.0005], ["S", 0.4897, 0.1692, 0.1201], ["Mo", 0.9939, 0.8352, 0.0586], ["S", 0.6619, 0.5013, 0.9994], ["S", 0.6613, 0.5032, 0.1191], ["Mo", 0.9923, 0.3342, 0.059], ["S", 0.6596, 0.0025, 0.0007], ["S", 0.6613, 0.0002, 0.1199], ["O", 0.8594, 0.3413, 0.8111], ["Zn", 0.8948, 0.6113, 0.3578], ["Al", 0.3152, 0.9233, 0.807], ["O", 0.2677, 0.1846, 0.8395], ["O", 0.2085, 0.3572, 0.6887], ["Zn", 0.842, 0.3951, 0.7443], ["Al", 0.582, 0.9431, 0.8441], ["Al", 0.1516, 0.6567, 0.7265], ["Al", 0.6624, 0.9043, 0.6343], ["O", 0.3944, 0.279, 0.7372], ["O", 0.0765, 0.6567, 0.5139], ["O", 0.6272, 0.0891, 0.4796], ["Al", 0.693, 0.5582, 0.8342], ["O", 0.2809, 0.3991, 0.5629], ["O", 0.0533, 0.5149, 0.226], ["O", 0.432, 0.2246, 0.5245], ["O", 0.4878, 0.0659, 0.236], ["Al", 0.4199, 0.2359, 0.8031], ["O", 0.709, 0.4197, 0.703], ["O", 0.517, 0.186, 0.3284], ["O", 0.691, 0.0649, 0.6633], ["O", 0.3027, 0.5669, 0.3703], ["O", 0.0495, 0.3341, 0.3326], ["O", 0.8577, 0.5824, 0.8529], ["Al", 0.2247, 0.2181, 0.7172], ["O", 0.0253, 0.5911, 0.3183], ["Al", 0.9389, 0.5442, 0.4726], ["Zn", 0.039, 0.7951, 0.5425], ["O", 0.9235, 0.3412, 0.898], ["O", 0.3078, 0.7074, 0.6903], ["Zn", 0.783, 0.869, 0.538], ["Al", 0.0917, 0.124, 0.8249], ["O", 0.1622, 0.9607, 0.4917], ["O", 0.185, 0.2273, 0.4588], ["O", 0.4105, 0.8437, 0.8245], ["Al", 0.365, 0.7494, 0.369], ["O", 0.725, 0.0397, 0.5685], ["O", 0.6336, 0.8286, 0.8691], ["O", 0.5624, 0.5681, 0.7083], ["Zn", 0.8282, 0.7757, 0.2604], ["O", 0.8755, 0.7927, 0.7016], ["Al", 0.8438, 0.4981, 0.6542], ["Al", 0.7066, 0.7284, 0.7282], ["Al", 0.9059, 0.1568, 0.5524], ["O", 0.4257, 0.6082, 0.799], ["Al", 0.8863, 0.7912, 0.6346], ["O", 0.0123, 0.2101, 0.2336], ["O", 0.5434, 0.4995, 0.5682], ["Al", 0.3982, 0.3273, 0.5695], ["O", 0.1595, 0.0427, 0.6977], ["O", 0.9366, 0.6731, 0.4285], ["Al", 0.8446, 0.2287, 0.6496], ["O", 0.5422, 0.31, 0.4277], ["O", 0.3916, 0.8877, 0.5208], ["Al", 0.0721, 0.0967, 0.2572], ["Al", 0.8384, 0.1918, 0.8476], ["O", 0.3491, 0.5988, 0.8953], ["O", 0.5358, 0.8392, 0.3963], ["Al", 0.8332, 0.7479, 0.4461], ["O", 0.7329, 0.7073, 0.7935], ["Zn", 0.623, 0.2636, 0.4859], ["Al", 0.9422, 0.4805, 0.8559], ["Zn", 0.0438, 0.8828, 0.7442], ["O", 0.9483, 0.9304, 0.4275], ["Zn", 0.2663, 0.6222, 0.8277], ["O", 0.8818, 0.7777, 0.337], ["Zn", 0.8838, 0.1398, 0.3395], ["O", 0.7679, 0.839, 0.6113], ["Zn", 0.329, 0.8899, 0.2564], ["O", 0.2199, 0.9226, 0.8638], ["O", 0.9861, 0.3037, 0.512], ["Zn", 0.2435, 0.3799, 0.3462], ["Zn", 0.0397, 0.7622, 0.8484], ["O", 0.2467, 0.7517, 0.4138], ["Al", 0.0045, 0.9406, 0.3619], ["Al", 0.7218, 0.4512, 0.2676], ["Al", 0.566, 0.4216, 0.7306], ["Al", 0.0298, 0.6481, 0.2548], ["O", 0.5594, 0.3861, 0.2335], ["Zn", 0.8995, 0.2617, 0.4465], ["O", 0.3992, 0.8175, 0.3066], ["O", 0.4411, 0.0929, 0.7942], ["Zn", 0.4443, 0.6073, 0.5624], ["Al", 0.5075, 0.6449, 0.8608], ["O", 0.0506, 0.8965, 0.6054], ["Al", 0.5698, 0.9473, 0.5315], ["O", 0.6862, 0.4827, 0.3331], ["O", 0.0039, 0.9353, 0.8127], ["Zn", 0.7292, 0.545, 0.5507], ["O", 0.9881, 0.9297, 0.227], ["Zn", 0.3662, 0.2596, 0.452], ["O", 0.6668, 0.1018, 0.8826], ["O", 0.9685, 0.4479, 0.4257], ["Al", 0.5407, 0.3345, 0.3624], ["Al", 0.6537, 0.9793, 0.4358], ["Zn", 0.8139, 0.8936, 0.8343], ["O", 0.6413, 0.726, 0.2824], ["O", 0.8534, 0.612, 0.2444], ["O", 0.7069, 0.0599, 0.3015], ["O", 0.1078, 0.6242, 0.8566], ["O", 0.1461, 0.8174, 0.2365], ["O", 0.9522, 0.1241, 0.8575], ["Zn", 0.6646, 0.6645, 0.3474], ["O", 0.6355, 0.8327, 0.7035], ["O", 0.1075, 0.2156, 0.7667], ["Zn", 0.3073, 0.123, 0.3255], ["O", 0.7631, 0.3167, 0.2672], ["O", 0.8392, 0.7379, 0.5133], ["O", 0.9572, 0.0446, 0.5242], ["Zn", 0.1864, 0.39, 0.4983], ["O", 0.5044, 0.8025, 0.5945], ["O", 0.1775, 0.9777, 0.3694], ["Zn", 0.4151, 0.1869, 0.2196], ["Zn", 0.0997, 0.5172, 0.3698], ["O", 0.8143, 0.0964, 0.4086], ["O", 0.3233, 0.9694, 0.6133], ["O", 0.3728, 0.3185, 0.3538], ["O", 0.8397, 0.622, 0.6137], ["O", 0.2879, 0.2042, 0.6164], ["Zn", 0.9615, 0.3471, 0.2683], ["Zn", 0.5923, 0.8627, 0.2977], ["Zn", 0.1632, 0.3014, 0.6193], ["O", 0.5887, 0.4009, 0.7987], ["O", 0.9666, 0.1992, 0.6154], ["O", 0.914, 0.2763, 0.7128], ["Al", 0.0869, 0.3503, 0.736], ["O", 0.2516, 0.1529, 0.2567], ["O", 0.7771, 0.4434, 0.503], ["O", 0.589, 0.5574, 0.8827], ["O", 0.7247, 0.0424, 0.801], ["Zn", 0.3379, 0.0221, 0.5379], ["O", 0.8279, 0.3577, 0.6202], ["O", 0.1457, 0.5161, 0.7625], ["O", 0.174, 0.8083, 0.763], ["Al", 0.2088, 0.0256, 0.6347], ["O", 0.9853, 0.5761, 0.6986], ["Zn", 0.4252, 0.6411, 0.7266], ["Zn", 0.2632, 0.7114, 0.4885], ["O", 0.6633, 0.663, 0.4198], ["O", 0.3498, 0.5915, 0.4916], ["Zn", 0.3589, 0.8268, 0.6325], ["Zn", 0.5091, 0.6787, 0.4466], ["Zn", 0.166, 0.8624, 0.4277], ["O", 0.636, 0.8593, 0.4895], ["Al", 0.6182, 0.1486, 0.2844], ["Al", 0.0672, 0.05, 0.476], ["O", 0.0075, 0.0662, 0.3207], ["Zn", 0.6967, 0.0273, 0.7323], ["H", 0.993, 0.2015, 0.197], ["H", 0.0864, 0.5135, 0.1919], ["H", 0.5224, 0.449, 0.2316], ["H", 0.0571, 0.8934, 0.2257], ["H", 0.6598, 0.1069, 0.9192], ["H", 0.2283, 0.0162, 0.8649], ["H", 0.9971, 0.35, 0.9202], ["H", 0.3419, 0.6605, 0.9195]]}, "structure_after_r2scan": {"lattice_angstrom": [[11.0, 0.0, 0.0], [-5.5, 9.526, 0.0], [0.0, 0.0, 26.031]], "sites_fractional": [["Mo", 0.1578, 0.7107, 0.0582], ["S", 0.8205, 0.3767, 0.0003], ["S", 0.8259, 0.3774, 0.1203], ["Mo", 0.3237, 0.0419, 0.0589], ["S", 0.9896, 0.7087, 0.9986], ["S", 0.9926, 0.7114, 0.119], ["Mo", 0.1599, 0.2102, 0.0578], ["S", 0.8243, 0.8754, 0.998], ["S", 0.8243, 0.8758, 0.1185], ["Mo", 0.3257, 0.5426, 0.0576], ["S", 0.9914, 0.2089, 0.9985], ["S", 0.9912, 0.2092, 0.1164], ["Mo", 0.4905, 0.8757, 0.0593], ["S", 0.1565, 0.5426, 0.9981], ["S", 0.1596, 0.5433, 0.1162], ["Mo", 0.4914, 0.3777, 0.0591], ["S", 0.1586, 0.0422, 0.9981], ["S", 0.1577, 0.0435, 0.1183], ["Mo", 0.6584, 0.7097, 0.0586], ["S", 0.3271, 0.3769, 0.9976], ["S", 0.324, 0.3769, 0.1185], ["Mo", 0.8237, 0.0413, 0.0583], ["S", 0.493, 0.7109, 0.9986], ["S", 0.4906, 0.7082, 0.1187], ["Mo", 0.6576, 0.2101, 0.0609], ["S", 0.3251, 0.8766, 0.9984], ["S", 0.3237, 0.8752, 0.1189], ["Mo", 0.8242, 0.5436, 0.06], ["S", 0.4923, 0.2101, 0.9998], ["S", 0.4872, 0.2094, 0.12], ["Mo", 0.9911, 0.8765, 0.0585], ["S", 0.6588, 0.5428, 0.9989], ["S", 0.6578, 0.5448, 0.1194], ["Mo", 0.9894, 0.3763, 0.0582], ["S", 0.6567, 0.0442, 0.0003], ["S", 0.6583, 0.0411, 0.1196], ["O", 0.8448, 0.3122, 0.8101], ["Zn", 0.9065, 0.6109, 0.3612], ["Al", 0.2923, 0.8915, 0.8091], ["O", 0.2456, 0.1609, 0.8415], ["O", 0.1893, 0.327, 0.6892], ["Zn", 0.8253, 0.3648, 0.7432], ["Al", 0.5622, 0.9154, 0.8392], ["Al", 0.1319, 0.6276, 0.7287], ["Al", 0.6349, 0.8507, 0.6454], ["O", 0.3761, 0.2545, 0.7405], ["O", 0.0971, 0.6617, 0.5142], ["O", 0.6317, 0.0967, 0.4638], ["Al", 0.6747, 0.528, 0.8385], ["O", 0.2858, 0.3839, 0.5618], ["O", 0.0709, 0.5194, 0.2275], ["O", 0.4444, 0.2172, 0.5236], ["O", 0.5048, 0.0703, 0.2339], ["Al", 0.3978, 0.2073, 0.806], ["O", 0.6939, 0.4023, 0.7071], ["O", 0.5319, 0.1909, 0.327], ["O", 0.678, 0.0264, 0.6574], ["O", 0.3097, 0.5701, 0.3689], ["O", 0.0623, 0.3347, 0.3307], ["O", 0.8387, 0.549, 0.8566], ["Al", 0.2067, 0.1934, 0.7202], ["O", 0.0416, 0.6042, 0.3189], ["Al", 0.9597, 0.5486, 0.4724], ["Zn", 0.0473, 0.7929, 0.5431], ["O", 0.8922, 0.3048, 0.8999], ["O", 0.2953, 0.69, 0.6969], ["Zn", 0.7969, 0.8818, 0.5405], ["Al", 0.0702, 0.0988, 0.8263], ["O", 0.1731, 0.9625, 0.4946], ["O", 0.1998, 0.2279, 0.457], ["O", 0.3878, 0.8104, 0.8239], ["Al", 0.3806, 0.7541, 0.3701], ["O", 0.7447, 0.0946, 0.5592], ["O", 0.6162, 0.8044, 0.8665], ["O", 0.5462, 0.5445, 0.7117], ["Zn", 0.8426, 0.7767, 0.2618], ["O", 0.8621, 0.7703, 0.7026], ["Al", 0.8233, 0.4766, 0.6559], ["Al", 0.696, 0.6996, 0.7324], ["Al", 0.926, 0.1814, 0.5455], ["O", 0.4047, 0.5719, 0.802], ["Al", 0.8776, 0.777, 0.6354], ["O", 0.0262, 0.2081, 0.2328], ["O", 0.5485, 0.4851, 0.5688], ["Al", 0.4038, 0.3134, 0.5694], ["O", 0.1474, 0.0216, 0.6986], ["O", 0.9572, 0.6827, 0.431], ["Al", 0.8166, 0.1961, 0.6377], ["O", 0.5546, 0.3218, 0.4262], ["O", 0.4224, 0.8989, 0.528], ["Al", 0.0879, 0.0952, 0.2557], ["Al", 0.8146, 0.1605, 0.8471], ["O", 0.336, 0.5793, 0.8997], ["O", 0.5595, 0.8367, 0.3917], ["Al", 0.85, 0.7528, 0.4488], ["O", 0.7216, 0.6755, 0.7969], ["Zn", 0.6416, 0.275, 0.4814], ["Al", 0.9215, 0.4463, 0.857], ["Zn", 0.0292, 0.8616, 0.7454], ["O", 0.9648, 0.9331, 0.4284], ["Zn", 0.2432, 0.5811, 0.8279], ["O", 0.8977, 0.7807, 0.3378], ["Zn", 0.8999, 0.1382, 0.3347], ["O", 0.7635, 0.8333, 0.6122], ["Zn", 0.3437, 0.8961, 0.2558], ["O", 0.1963, 0.8878, 0.8665], ["O", 0.0115, 0.3239, 0.5036], ["Zn", 0.258, 0.3843, 0.3453], ["Zn", 0.0206, 0.725, 0.8478], ["O", 0.2823, 0.7727, 0.4192], ["Al", 0.0214, 0.9432, 0.3629], ["Al", 0.7377, 0.4554, 0.2674], ["Al", 0.5477, 0.3972, 0.735], ["Al", 0.0451, 0.6535, 0.2549], ["O", 0.5755, 0.3923, 0.233], ["Zn", 0.9242, 0.2714, 0.4377], ["O", 0.4106, 0.8246, 0.3077], ["O", 0.4144, 0.062, 0.7968], ["Zn", 0.4461, 0.59, 0.5678], ["Al", 0.4901, 0.6202, 0.8631], ["O", 0.0417, 0.8839, 0.6064], ["Al", 0.6019, 0.9915, 0.5206], ["O", 0.7029, 0.4874, 0.3327], ["O", 0.9865, 0.9119, 0.8132], ["Zn", 0.7359, 0.5405, 0.5499], ["O", 0.9988, 0.9283, 0.2253], ["Zn", 0.379, 0.2545, 0.4537], ["O", 0.6399, 0.0714, 0.8794], ["O", 0.9732, 0.4553, 0.4197], ["Al", 0.5531, 0.3402, 0.3606], ["Al", 0.6753, 0.9844, 0.4284], ["Zn", 0.7982, 0.8664, 0.8353], ["O", 0.6558, 0.7287, 0.2837], ["O", 0.869, 0.6147, 0.2433], ["O", 0.7195, 0.0613, 0.3004], ["O", 0.0893, 0.5864, 0.8587], ["O", 0.1617, 0.8198, 0.2334], ["O", 0.9298, 0.0952, 0.8596], ["Zn", 0.6832, 0.673, 0.3494], ["O", 0.6292, 0.8098, 0.7126], ["O", 0.0812, 0.1857, 0.767], ["Zn", 0.3207, 0.1243, 0.3246], ["O", 0.7784, 0.3201, 0.2662], ["O", 0.8481, 0.7431, 0.516], ["O", 0.9683, 0.056, 0.5231], ["Zn", 0.2113, 0.3977, 0.4951], ["O", 0.4809, 0.7484, 0.6097], ["O", 0.1948, 0.9815, 0.3705], ["Zn", 0.433, 0.1928, 0.2181], ["Zn", 0.1114, 0.5186, 0.3657], ["O", 0.8406, 0.0989, 0.405], ["O", 0.309, 0.9427, 0.6159], ["O", 0.387, 0.3237, 0.3485], ["O", 0.8314, 0.6077, 0.6158], ["O", 0.2872, 0.1844, 0.6143], ["Zn", 0.9742, 0.3466, 0.2663], ["Zn", 0.6021, 0.8621, 0.2997], ["Zn", 0.1657, 0.2856, 0.6183], ["O", 0.567, 0.3713, 0.8032], ["O", 0.9724, 0.213, 0.6099], ["O", 0.8848, 0.2366, 0.7078], ["Al", 0.0595, 0.3168, 0.7331], ["O", 0.2665, 0.1498, 0.2544], ["O", 0.7961, 0.4495, 0.5019], ["O", 0.5738, 0.5358, 0.8867], ["O", 0.7085, 0.0193, 0.7985], ["Zn", 0.346, 0.0174, 0.543], ["O", 0.7914, 0.332, 0.6214], ["O", 0.1197, 0.4805, 0.7622], ["O", 0.1457, 0.7742, 0.7672], ["Al", 0.2014, 0.0081, 0.636], ["O", 0.9688, 0.5459, 0.6985], ["Zn", 0.4124, 0.6218, 0.7308], ["Zn", 0.2916, 0.7244, 0.493], ["O", 0.6814, 0.668, 0.4218], ["O", 0.3717, 0.5969, 0.4936], ["Zn", 0.3494, 0.8036, 0.6356], ["Zn", 0.5336, 0.6895, 0.451], ["Zn", 0.1839, 0.868, 0.4297], ["O", 0.66, 0.8825, 0.4876], ["Al", 0.6327, 0.1519, 0.2833], ["Al", 0.0805, 0.0536, 0.4769], ["O", 0.0271, 0.0668, 0.3196], ["Zn", 0.7181, 0.0316, 0.7286], ["H", 0.003, 0.1988, 0.1966], ["H", 0.1131, 0.525, 0.1944], ["H", 0.5347, 0.452, 0.2355], ["H", 0.0678, 0.8925, 0.2231], ["H", 0.6324, 0.0741, 0.9161], ["H", 0.201, 0.9791, 0.8679], ["H", 0.9692, 0.3103, 0.9193], ["H", 0.324, 0.6518, 0.9151]]}, "definitions": "The barrier for holes is the channel's valence edge less the insulator's, and that for electrons is the insulator's conduction edge less the channel's. By our own rule, the glass's valence edge passes over one filled level for every 20 anions, which in oxides usually puts it 0.2 to 0.7 eV under the highest, and with nitrogen can put it further. Its conduction edge passes over up to as many empty levels that are spread over fewer than ten atoms.", "run_times": ["r²SCAN and HSE06 on the channel in our DFT code, 2 runs (3 to 12 atoms): 8 to 30 s each on 16 vCPUs (AMD EPYC, Intel Xeon).", "melt, quench and vibrations of the glass with PET-MAD, 6 runs (135 atoms): 1,698 to 4,208 s each on 4 vCPUs (AMD EPYC, Intel Xeon).", "r²SCAN relaxation of the glass in our DFT code, 6 runs (135 atoms): 118 to 865 s each on 16 vCPUs (AMD EPYC, Intel Xeon).", "levels of the glass in our DFT code, once with HSE06 and twice with dielectric-dependent PBE0, 6 runs (135 atoms): 339 to 530 s each on 16 vCPUs (AMD EPYC).", "melt and quench of the film with PET-MAD, 16 runs (156 atoms): 2,722 to 3,542 s each on 4 vCPUs (AMD EPYC).", "relaxation of the sheet on the film with PET-MAD and D3, 16 runs (192 atoms): 444 to 958 s each on 4 vCPUs (AMD EPYC).", "r²SCAN+rVV10 relaxation of the stack in our DFT code, 16 runs (192 atoms): 67 to 152 s each on 16 vCPUs (AMD EPYC, Intel Xeon)."]}